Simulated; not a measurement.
{"formula": "Tl4AtCl3", "space_group": "Cmmm", "property": "spin–orbit splittings at the band edges", "method": {"name": "r²SCAN with spin–orbit coupling", "program": "dft", "known_error": "In our tests on 11 semiconductors with no atom heavier than tellurium, r²SCAN's split-off energies were typically 5% under the measured ones (in Carrier and Wei, arXiv:cond-mat/0403409), while its gaps are usually too narrow, and its spin splittings have had only one test against measurement (Sakano et al., arXiv:1205.3005)."}, "notes": ["The bands, and so the gap, were made self-consistent with spin–orbit coupling, with no atom moved.", "The crystal has an inversion, which with time reversal keeps every level twofold, so no band's spins are split.", "The remaining notes are on the crystal's structure and ground state.", "Nearly all the compounds of At from which the hull is built are copies of like elements' compounds, so a missing competing phase is likelier than usual.", "Spin–orbit coupling, left out unless a result names it, is strong in At. In our r²SCAN tests it raised four astatides' formation energies by 0.2 eV per At atom, lowered KAtF₄'s by as much, and narrowed the astatides' gaps by up to 0.9 eV.", "Without spin–orbit coupling, the gap in r²SCAN+rVV10 of a halide of Tl or Pb is typically about 10% too narrow.", "With spin–orbit coupling a gap in r²SCAN+rVV10 is usually too narrow, so it needn't be nearer the real one than the gap without."], "structure": {"cell": {"a": 9.128, "b": 13.111, "c": 4.695}, "sites": [["Tl", "4g", 0.2251, 0, 0], ["Tl", "4j", 0, 0.2385, 0.5], ["At", "2c", 0.5, 0, 0.5], ["Cl", "2d", 0, 0, 0.5], ["Cl", "4e", 0.25, 0.25, 0]], "relaxed_in": "r²SCAN+rVV10", "starting_structure": "a guess, made by putting other elements into another crystal's structure, with its cell estimated from like compounds, by learned potentials and a fit to DFT's volumes"}, "values": {"r²SCAN_gap_without_the_coupling_eV": 2.05, "r²SCAN_gap_with_the_coupling_eV": 1.52, "valence_top_at": "Γ", "conduction_bottom_at": "Γ", "valence_spin_splitting_meV": 0, "valence_spin_splitting_coefficient_α_eV_Å": 0, "conduction_spin_splitting_meV": 0, "conduction_spin_splitting_coefficient_α_eV_Å": 0}, "ground_state": {"method": "r²SCAN+rVV10", "program": "dft", "energy_above_hull_meV_per_atom": 56, "magnetic_order": "none"}, "notes_on_the_results": {"notes": ["Without the coupling, the valence edge at Γ has three levels within 1.14 eV. With it, the second pair of levels there lies 408 meV lower than the first, and the third 1.35 eV lower. The closest fit to one threefold level has a split-off energy of 622 meV. That doesn't count as a value, since levels so far apart may be unrelated, and fit by chance.", "Without the coupling, the conduction edge isn't a threefold level that lies clear of the other bands, so it gets no split-off energy."]}, "run_times": {"this_property": ["r²SCAN single point, 2 runs (8 atoms): 9 s (32 k-points) and 23 s (128 k-points) on 4 vCPUs (Intel Xeon).", "r²SCAN single point with band energies, 3 runs (8 atoms, 32 k-points): from 17 s (bands at 7 k-points) to 22 s (bands at 63 k-points) on 4 vCPUs (Intel Xeon), summing to 58 s.", "r²SCAN+SOC single point with band energies (8 atoms, 32 k-points, with a search for the band edges over many further k-points): 1.9 min on 16 vCPUs (Intel Xeon).", "Together these used 36 vCPU-minutes."]}}